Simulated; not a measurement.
{"formula": "MnCoGa2", "space_group": "I4/mmm", "property": "plasma frequency and Fermi velocity", "method": {"name": "r²SCAN", "program": "The DFT code and BoltzTraP2 26.3.1", "known_error": "In our tests on 28 metals, its plasma frequencies missed the measured ones by 13% in the median and were mostly too high, most of all in the magnets Fe and FeSn, at 1.7 and 2.6 times the measured."}, "notes": ["BoltzTraP2 interpolated the bands from 192 irreducible k-points. The sums over the Fermi surface are at 300 K, without spin–orbit coupling. The plasma frequency is Drude's, unscreened. All electrons are taken to have one mean free path λ, which isn't calculated. Correlations that make electrons heavier are left out.", "These are the figures of the magnetic order that is given, and can change much with that order.", "The remaining notes are on the crystal's structure and ground state.", "r²SCAN puts the magnetic metals Cr, Fe and Co too low in energy beside many of their compounds, so one that has been made can seem unstable, most of all where that element is among its competing phases.", "r²SCAN can give a metal moments that are too large, or that the real one lacks, and can choose the wrong order."], "values": {"plasma_frequency_eV": 3.11, "rms_fermi_velocity_1e5_m_per_s": 4.19, "resistivity_times_mean_free_path_1e-16_ohm_m2": 22.6, "lowest_plasma_frequency_eV": 2.14, "highest_plasma_frequency_eV": 3.5, "resistivity_times_mean_free_path_along_best_axis_1e-16_ohm_m2": 17.9, "resistivity_times_mean_free_path_along_worst_axis_1e-16_ohm_m2": 46.7}, "structure": {"cell": {"a": 3.804, "c": 7.232}, "sites": [["Mn", "2a", 0, 0, 0], ["Co", "2b", 0, 0, 0.5], ["Ga", "4d", 0, 0.5, 0.25]], "relaxed_in": "r²SCAN", "starting_structure": "a calculated one from the Open Quantum Materials Database"}, "ground_state": {"method": "r²SCAN", "program": "dft", "energy_above_hull_meV_per_atom": 50, "magnetic_order": "antiferromagnetic"}, "notes_on_the_results": {"notes": ["The plasma frequency is 3.50 eV in the ab plane and 2.14 along c, with a root mean square of 3.11. On their own k-mesh, these sums have 0.28 states per eV and atom at the Fermi level.", "The resistivity times λ is 17.9 × 10⁻¹⁶ Ω m² in the ab plane and 46.7 along c, with a harmonic mean of 22.6.", "The remaining notes are on the crystal's structure and ground state.", "The starting structure has space group Fm-3m with 4 atoms in the primitive cell.", "Against the structure on which the magnetic orders were first compared, the change to the lowest one's structure strains the crystal by up to 20.1%.", "The search for the ground state also went on from the structure and moments of another calculation of this crystal, which had ended lower than its usual starts, and whose times aren't counted here. That calculation began from its own structure, in space group I4/mmm, which may have been a measured one."]}, "run_times": {"this_property": ["r²SCAN single point with band energies, 3 runs (8 atoms, 810 k-points, spin-polarised): from 28 s (bands at 84 k-points) to 38 s (bands at 320 k-points) on 4 vCPUs (Intel Xeon), summing to 95 s.", "BoltzTraP2, band interpolation and Boltzmann transport, 2 runs (8 atoms, 8 bands): 6 s (84 irreducible k-points) and 7 s (192 irreducible k-points) on 4 vCPUs (AMD EPYC).", "Together these used 7.2 vCPU-minutes."]}}